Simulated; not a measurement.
{"formula": "Nb6Ni16Si7", "space_group": "Fm-3m", "property": "surface energy and work function", "of": {"face": "(1 1 0)", "terminations": ["Nb2Ni8Si3, with 2 Ni at 1.29 Å beneath it as cut", "2 Ni, with 2 Nb at 0.33 Å beneath it as cut"]}, "method": {"name": "r²SCAN on a slab", "program": "dft", "known_error": "In our r²SCAN tests, work functions were 0.2 eV too low on average and up to 0.7 (37 faces of 16 crystals), and five elements' mean surface energies within 21% of measurement; compounds' are untested."}, "notes": ["The slab has no spin, so any moment that Ni would take up at the face is left out.", "The surface stress is rough: in our test on one face of a metal, it went from 0.8 to 1.9 N/m with the mesh and the thickness.", "The cut breaks 20.4 Ni–Ni (2.54 to 2.61 Å), 15.9 Ni–Si (2.26 to 2.48 Å), 13.6 Nb–Ni (2.69 to 2.72 Å), 9.1 Nb–Si (2.84 Å) and 6.8 Nb–Nb (3.23 Å) bonds per nm², for the two new faces together.", "The slab's two sides differ, so its energy and stress are their means, and any pair of numbers is in the order of the terminations.", "The slab is bare and stoichiometric. A learned potential (PET-OMat) chose its cut and starting positions, from which r²SCAN relaxed it, with its middle held. A reconstruction may have been missed, and no other thickness was tried."], "structure": {"cell": {"a": 11.171}, "sites": [["Nb", "24e", 0.2953, 0, 0], ["Ni", "32f", 0.1167, 0.1167, 0.1167], ["Ni", "32f", 0.3317, 0.3317, 0.3317], ["Si", "4a", 0, 0, 0], ["Si", "24d", 0, 0.25, 0.25]], "relaxed_in": "r²SCAN", "starting_structure": "a calculated one from the Materials Project", "slab": {"atoms": 87, "thickness_A": 11.8, "surface_cell": {"a": 7.9, "b": 11.17, "gamma": 90.0}}}, "values": {"mean_surface_energy_J_per_m2": 2.5, "work_function_eV": [4.6, 4.49], "mean_tensile_surface_stress_averaged_over_directions_N_per_m": 2.5, "outer_atoms_move_out_from_slab_middle_A": [{"Nb": -0.18, "Ni": -0.07, "Si": {"least": -0.06, "greatest": 0.11}}, {"Ni": -0.19}]}, "ground_state": {"method": "r²SCAN", "program": "dft", "energy_above_hull_meV_per_atom": 0, "magnetic_order": "none"}, "run_times": {"this_property": ["The learned potential PET-OMat, first guess at the structure, which DFT may not use (29 atoms): 14 s on 4 vCPUs (Intel Xeon).", "The learned potential PET-OMat, screening and relaxations of candidate slabs, 4 runs: from 47 s (at most 112 atoms, 1 face) to 2.8 min (at most 147 atoms, 5 faces) on 16 vCPUs, summing to 5.7 min.", "r²SCAN relaxation in a fixed cell, 5 runs (cell with vacuum): from 35 s (58 atoms, 25 k-points, 4 steps) to 2.0 min (87 atoms, 20 k-points, 5 steps) on 16 vCPUs (AMD EPYC), summing to 5.6 min.", "r²SCAN single point, 8 runs: from 43 s (58 atoms, 49 k-points, cell with vacuum) to 1.9 min (29 atoms, 595 k-points) on 16 vCPUs (AMD EPYC), summing to 9.4 min.", "Together these used 5.5 vCPU-hours.", "These runs were for 5 cuts of its faces together."]}}